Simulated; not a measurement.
{"formula": "Sr2Pd4InAs3", "space_group": "P-4m2", "property": "orbital make-up of the electronic states", "method": {"name": "r²SCAN, with Löwdin's projections of the states", "program": "our DFT code", "known_error": "In our tests on 61 crystals, our DFT code and VASP agreed within 0.05 eV on a centre and 1 point on a share nine times in ten, but another choice of orbitals often changes a share by 10 to 60% of itself, and typically moves a centre by 0.1 eV, or by 0.3 for an early metal's d and 0.7 for a metal's p."}, "notes": ["Our DFT code projects the states on free atoms' orbitals, made orthogonal by Löwdin's method, and our own script averages over energy, so counts and shares are approximate.", "A shell's centre is the mean energy of the middle 80% of its filled states, over all its element's atoms, and its marks are the means around their 10% and 90% points. Its count includes its share of the bonds, so a formally empty shell has one too.", "Energies are from the Fermi level, and states are counted down to −12 eV, or −17 for In 5s, In 5p, As 4s and As 4p. A shell may have gaps between its marks, so its centre is a mean and needn't be a level. Weight in a distant band can pull a mark far out, and the centre too.", "Densities of states are of both spins, and are converged to about 5%, except beside narrow peaks and in dips. Those at the Fermi level are averaged over about 0.1 eV, so beside a steep edge they take in its tail.", "The rest of the states lies in shells that aren't named, such as most elements' outer s, or in no orbital, as between the atoms. Most metals' empty p shells aren't projected on, so their neighbours' counts and shares take in part of that weight.", "The empty d shell of Sr is projected on for the shares, and not for the counts.", "The d shell of Sr is wide enough to take in part of the neighbours' states, so its weight at the Fermi level can be too high.", "These states are calculated without spin–orbit coupling, which would split In 5p."], "values": {"filled_shells": {"Pd 4d": {"electrons_per_atom": 9.4, "centre_eV": -3.24, "lower_mark_eV": -4.9, "upper_mark_eV": -1.6}, "In 5s": {"electrons_per_atom": 1.3, "centre_eV": -5.71, "lower_mark_eV": -7.8, "upper_mark_eV": -1.1}, "In 5p": {"electrons_per_atom": 2.1, "centre_eV": null, "lower_mark_eV": null, "upper_mark_eV": -0.3}, "As 4s": {"electrons_per_atom": 1.7, "centre_eV": -11.35, "lower_mark_eV": -12.0, "upper_mark_eV": -5.4}, "As 4p": {"electrons_per_atom": 3.8, "centre_eV": -3.51, "lower_mark_eV": -5.5, "upper_mark_eV": -0.6}}, "states_at_the_fermi_level_per_eV_per_atom": 0.54, "mean_states_per_eV_per_atom_in_ranges_from_the_fermi_level": {"−1.5 to 0 eV": 0.55, "−0.3 to 0 eV": 0.56, "0 to 0.3 eV": 0.46, "0 to 1.5 eV": 0.37}, "shares_at_the_fermi_level_percent": {"As 4p": 34, "Pd 4d": 31, "Sr 4d": 15, "In 5p": 8, "As 4s": 3, "In 5s": 2, "the rest": 6}, "states_at_the_fermi_level_per_eV_per_atom_of_its_element": {"Sr 4d": 0.41, "Pd 4d": 0.42, "In 5s": 0.099, "In 5p": 0.45, "As 4s": 0.05, "As 4p": 0.61}}, "structure": {"cell": {"a": 4.386, "c": 10.703}, "sites": [["Sr", "2g", 0, 0.5, 0.2377], ["Pd", "1a", 0, 0, 0], ["Pd", "1b", 0.5, 0.5, 0], ["Pd", "2g", 0, 0.5, 0.6422], ["In", "1c", 0.5, 0.5, 0.5], ["As", "1d", 0, 0, 0.5], ["As", "2g", 0, 0.5, 0.8743]], "relaxed_in": "r²SCAN", "starting_structure": "a calculated one from the Alexandria database"}, "ground_state": {"method": "r²SCAN", "program": "our DFT code", "energy_above_hull_meV_per_atom": 76, "magnetic_order": "none"}, "notes_on_the_results": {"notes": ["Part of In 5p lies far down, among the s bands, which pull its lower mark down to −9.0 eV, and can pull its centre too, which comes out at −3.12 eV, so neither is given as a value.", "Within 1.5 eV of the Fermi level the density of states, per eV and atom and averaged over about 0.1 eV, is highest (0.68) at −0.75 eV. Within 1.5 eV of the Fermi level it is lowest (0.21) at the upper end of that range."]}, "run_times": {"this_property": ["Our DFT code, r²SCAN single point with density of states, 2 runs (10 atoms, 256 k-points, 1,350-point k-mesh for the density of states): 30 to 32 s each on 16 vCPUs (AMD EPYC).", "Of these, the runs added for the analysis of the shells (methods run: r²SCAN) used 8.5 vCPU-minutes.", "Of these, the runs added for the analysis of the Fermi level (methods run: r²SCAN) used 8.0 vCPU-minutes.", "A calculation may also rest on runs that weren't added for it."]}}